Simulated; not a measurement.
{"formula": "Na3(CO3)2", "space_group": "Pnnm", "property": "orbital make-up of the electronic states", "method": {"name": "r²SCAN, with Löwdin's projections of the states", "program": "our DFT code", "known_error": "In our tests on 61 crystals, our DFT code and VASP agreed within 0.05 eV on a centre and 1 point on a share nine times in ten, but another choice of orbitals often changes a share by 10 to 60% of itself, and typically moves a centre by 0.1 eV, or by 0.3 for an early metal's d and 0.7 for a metal's p."}, "notes": ["Our DFT code projects the states on free atoms' orbitals, made orthogonal by Löwdin's method, and our own script averages over energy, so counts and shares are approximate.", "A shell's centre is the mean energy of the middle 80% of its filled states, over all its element's atoms, and its marks are the means around their 10% and 90% points. Its count includes its share of the bonds, so a formally empty shell has one too.", "What a shell has below the lowest energy that is counted, as in the 2s bands of N, O and F, is left out, so its count can be short.", "Energies are from the Fermi level, and states are counted down to −12 eV. A shell may have gaps between its marks, so its centre is a mean and needn't be a level. Weight in a distant band can pull a mark far out, and the centre too.", "Densities of states are of both spins, and are converged to about 5%, except beside narrow peaks and in dips. Those at the Fermi level are averaged over about 0.1 eV, so beside a steep edge they take in its tail.", "The rest of the states lies in shells that aren't named, such as most elements' outer s, or in no orbital, as between the atoms. Most metals' empty p shells aren't projected on, so their neighbours' counts and shares take in part of that weight.", "The remaining notes are on the crystal's structure and ground state.", "r²SCAN can give a metal moments that are too large, or that the real one lacks, and can choose the wrong order."], "caution": "The crystal's structure or ground state is in some doubt; see the notes after the results.", "structure": {"cell": {"a": 4.833, "b": 6.193, "c": 8.992}, "sites": [["Na", "2a", 0, 0, 0], ["Na", "4f", 0, 0.5, 0.1847], ["C", "4g", 0.47, 0.2549, 0], ["O", "4g", 0.2731, 0.6968, 0], ["O", "8h", 0.16, 0.7277, 0.3774]], "relaxed_in": "r²SCAN", "starting_structure": "a calculated one from the Alexandria database"}, "values": {"filled_shells": {"C 2p": {"electrons_per_atom": 1.4, "centre_eV": -6.14, "lower_mark_eV": -6.8, "upper_mark_eV": -5.3}, "O 2p": {"electrons_per_atom": 4.8, "centre_eV": -3.31, "lower_mark_eV": -7.0, "upper_mark_eV": -1.1}}, "states_at_the_fermi_level_per_eV_per_atom": 0.46, "mean_states_per_eV_per_atom_in_ranges_from_the_fermi_level": {"−1.5 to 0 eV": 0.28, "−0.3 to 0 eV": 0.27, "0 to 0.3 eV": 0.3, "0 to 1.5 eV": 0.06}, "shares_at_the_fermi_level_percent": {"O 2p": 99, "the rest": 1}, "states_at_the_fermi_level_per_eV_per_atom_of_its_element": {"C 2p": 0.0, "O 2p": 0.84}}, "ground_state": {"method": "r²SCAN", "program": "our DFT code", "energy_above_hull_meV_per_atom": 37, "magnetic_order": "ferromagnetic", "kind_of_order_is_decided_in_this_method": false}, "notes_on_the_results": {"notes": ["Within 1.5 eV of the Fermi level the density of states, per eV and atom and averaged over about 0.1 eV, is highest (1.08) at the lower end of that range. Within 1.5 eV of the Fermi level it is lowest (0.000) at the upper end of that range.", "The remaining notes are on the crystal's structure and ground state.", "The magnetic order is undecided, since a rougher run with opposed spins, which are slight within the atomic spheres, ended near or below parallel spins and wasn't followed up.", "The ground state's Fermi level lies about 0.2 eV below a gap of about 5.3 eV, with 2 holes between them for every 22 atoms. The crystal's carriers and moments are those of holes in its anions' p bands. A functional without exact exchange spreads such holes too far, and so can a hybrid on the same symmetric structure. A real crystal would probably trap them, on single anions or in bonds between two, and not be a magnetic metal."]}, "run_times": {"this_property": ["Our DFT code, r²SCAN single point with density of states (22 atoms, 192 k-points, 1,232-point k-mesh for the density of states, spin-polarised): 72 s on 16 vCPUs (AMD EPYC)."]}}